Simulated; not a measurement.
{"formula": "TaV6W5", "space_group": "Immm", "property": "plasma frequency and Fermi velocity", "method": {"name": "r²SCAN", "program": "The DFT code and BoltzTraP2 26.3.1", "known_error": "In our tests on 28 metals, its plasma frequencies missed the measured ones by 13% in the median and were mostly too high, most of all in the magnets Fe and FeSn, at 1.7 and 2.6 times the measured."}, "notes": ["BoltzTraP2 interpolated the bands from 4232 irreducible k-points. The sums over the Fermi surface are at 300 K, without spin–orbit coupling. The plasma frequency is Drude's, unscreened. All electrons are taken to have one mean free path λ, which isn't calculated. Correlations that make electrons heavier are left out."], "values": {"plasma_frequency_eV": 6.53, "rms_fermi_velocity_1e5_m_per_s": 4.93, "resistivity_times_mean_free_path_1e-16_ohm_m2": 6.31, "lowest_plasma_frequency_eV": 6.1, "highest_plasma_frequency_eV": 7.25, "resistivity_times_mean_free_path_along_best_axis_1e-16_ohm_m2": 5.22, "resistivity_times_mean_free_path_along_worst_axis_1e-16_ohm_m2": 7.19}, "structure": {"cell": {"a": 4.351, "b": 6.161, "c": 13.078}, "sites": [["Ta", "2a", 0, 0, 0], ["V", "4h", 0, 0.2448, 0.5], ["V", "8l", 0, 0.2525, 0.1687], ["W", "2d", 0.5, 0, 0.5], ["W", "4i", 0, 0, 0.3328], ["W", "4j", 0.5, 0, 0.1656]], "relaxed_in": "r²SCAN", "starting_structure": "a calculated one from the Alexandria database"}, "ground_state": {"method": "r²SCAN", "program": "dft", "energy_above_hull_meV_per_atom": 54, "magnetic_order": "none"}, "notes_on_the_results": {"notes": ["The plasma frequency is 7.25 eV along b, 6.19 along a and 6.10 along c, with a root mean square of 6.53. On their own k-mesh, these sums have 0.98 states per eV and atom at the Fermi level.", "The resistivity times λ is 5.22 × 10⁻¹⁶ Ω m² along b, 6.91 along c and 7.19 along a, with a harmonic mean of 6.31."]}, "run_times": {"this_property": ["r²SCAN single point with band energies, 13 runs (12 atoms, 243 k-points): from 7 s (bands at 77 k-points) to 33 s (bands at 1,058 k-points) on 16 vCPUs (AMD EPYC), summing to 4.7 min.", "BoltzTraP2, band interpolation and Boltzmann transport, 4 runs (12 atoms, 14 bands): from 10 s (77 irreducible k-points) to 18 s (1,331 irreducible k-points) on 4 vCPUs (Intel Xeon), summing to 49 s.", "BoltzTraP2, band interpolation and Boltzmann transport (12 atoms, 14 bands, 4,232 irreducible k-points): 1.8 min on 32 vCPUs (AMD EPYC).", "Together these used 2.2 vCPU-hours."]}}